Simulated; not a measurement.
{"formula": "RaFeOsO6", "space_group": "P312", "property": "Bader charges", "method": {"name": "r²SCAN+U (U = 2.5 eV on Fe), with Bader's analysis of the density", "program": "our DFT code", "known_error": "In our tests on over 100 crystals, our DFT code's and VASP's mean charges of an element differed by 0.01 e in the median, and by about 0.3 e at most, in perchlorates, where our DFT code's match a calculation with all the electrons."}, "notes": ["A Bader charge is not an oxidation state: in a salt it's usually smaller, and in an alloy it also counts how the atoms share the space.", "Our own script averages the atoms' charges, and gives any maximum of the density on a bond between two like atoms of a non-metal or metalloid to those atoms.", "The values leave out spin–orbit coupling.", "The remaining notes are on the crystal's structure and ground state.", "Nearly all the compounds of Ra from which the hull is built are copies of like elements' compounds, so a missing competing phase is likelier than usual.", "The ground state's two gaps alone don't show whether spin–orbit coupling has inverted the bands.", "With spin–orbit coupling a gap in r²SCAN+U is usually too narrow, unless the bands are inverted, so it needn't be nearer the real one than the gap without.", "The magnetic orders were compared without spin–orbit coupling, which is strong on Os, and can change which is lowest.", "r²SCAN+U can choose the wrong magnetic order, or give one to a crystal that really has none."], "caution": "The crystal's structure or ground state is in some doubt; see the notes after the results.", "structure": {"cell": {"a": 5.293, "c": 5.697}, "sites": [["Ra", "1a", 0, 0, 0], ["Fe", "1d", "1/3", "2/3", 0.5], ["Os", "1f", "2/3", "1/3", 0.5], ["O", "6l", 0.422, 0.0168, 0.6943]], "relaxed_in": "r²SCAN+U (U = 2.5 eV on Fe)", "starting_structure": "a guess, made by putting other elements into another crystal's structure, with its cell estimated from like compounds, by learned potentials and a fit to DFT's volumes"}, "values": {"mean_charges_e": {"Ra": 1.76, "Fe": 1.93, "Os": 2.74, "O": -1.07}, "mean_basin_volumes_Å3": {"Ra": 29.5, "Fe": 7.7, "Os": 9.8, "O": 15.2}}, "ground_state": {"method": "r²SCAN+U", "program": "our DFT code", "energy_above_hull_meV_per_atom": 14, "magnetic_order": "antiferromagnetic"}, "notes_on_the_results": {"notes": ["The remaining notes are on the crystal's structure and ground state.", "The crystal has moments on Os, which has no U, and in our tests on such compounds so narrow a gap in r²SCAN+U was typically a seventh of HSE06's."]}, "run_times": {"this_property": ["Our DFT code, r²SCAN+U single point with Bader charges (18 atoms, 384 k-points, spin-polarised): 58 s on 16 vCPUs (Intel Xeon)."]}}